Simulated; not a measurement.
{"formula": "La5Ru", "space_group": "C2/m", "property": "relaxed structure and formation energy", "method": {"name": "r²SCAN", "program": "dft", "known_error": "On alloys and other crystals with few anions or none in our tests, it missed measured formation enthalpies by 0.05 eV per atom and volumes by 1.5% on average. Its competing phases and elements may have used any of our builds. Put on one zero, their energies agreed within 0.13 meV per atom in nine of ten, but about one magnetic run in fifty ended in another state."}, "notes": ["A learned potential took the relaxation's first steps, and DFT finished it. No distortion of lower symmetry was looked for, except any that an order of spins or orbitals brings, so the crystal may be unstable against one.", "The hull is built from a list of measured and predicted phases of these elements, in the same method. Most of those were relaxed by a learned potential and then loosely by DFT, which in a few left the potential's cell as it was.", "In our tests the cohesive energies of 22 transition metals missed by 0.4 eV per atom on average, and a compound carries its elements' errors in proportion.", "The states at the Fermi level are averaged over about 0.1 eV.", "A label such as La1 counts that element's sites, in the structure's order.", "The formation energy is relative to double hcp La and hcp Ru.", "Our list of phases has no other structure of this formula, so none was compared."], "caution": "Some of these results are doubtful; see the notes after them.", "structure": {"cell": {"a": 12.439, "b": 3.901, "c": 8.547, "beta": 106.38}, "sites": [["La", "2a", 0, 0, 0], ["La", "4i", 0.3191, 0, 0.1799], ["La", "4i", 0.3856, 0, 0.611], ["Ru", "2c", 0, 0, 0.5]], "relaxed_in": "r²SCAN", "before_relaxation": {"source": "a calculated one from the Alexandria database", "space_group": "C2/m", "cell": {"a": 12.308, "b": 3.893, "c": 8.423, "beta": 106.49}, "sites": [["La", "2a", 0, 0, 0], ["La", "4i", 0.3213, 0, 0.1797], ["La", "4i", 0.3809, 0, 0.615], ["Ru", "2c", 0, 0, 0.5]]}}, "values": {"formation_energy_eV_per_atom": -0.108, "energy_above_hull_meV_per_atom": 95, "cohesive_energy_eV_per_atom": 4.43, "band_gap_eV": 0.0, "states_at_fermi_level_per_eV_per_atom": 0.74, "unenhanced_sommerfeld_coefficient_mJ_per_K2_per_mol_of_atoms": 1.74, "density_g_per_cm3": 6.64, "volume_Å3_per_atom": 33.16, "magnetic_order": "antiferromagnetic", "kind_of_order_is_decided_in_this_method": true, "net_moment_μB_per_formula_unit": 0.0, "dimensions_of_bonding": 3, "is_polar": false, "nearest_neighbours_Å": {"La–Ru": 2.74, "La–La": 3.54}, "neighbours": {"La1": "12 La at 3.63 to 3.90 Å", "La2": "11 La at 3.54 to 4.01 Å and 2 Ru at 3.59 Å", "La3": "2 Ru at 2.74 Å (91° apart) and 11 La at 3.54 to 4.01 Å", "Ru": "8 La (4 at 2.74 and 4 at 3.59 Å)"}, "shortest_distances_of_other_pairs_Å": {"Ru–Ru": 3.9}, "lowest_mixture_of_other_formulas": [{"formula": "La4Ru", "space_group": "I4_1/amd", "share_of_atoms": 0.833, "formation_energy_eV_per_atom": -0.244, "structure_is_from": "Alexandria"}, {"formula": "La", "share_of_atoms": 0.167}], "energy_above_that_mixture_meV_per_atom": 95}, "notes_on_the_results": {"notes": ["Only some starts reach its moments, and DFT often gives such a metal moments that the real one lacks, so this one's may not be real."]}, "run_times": {"relaxation_and_ground_state": ["The learned potential PET-MAD, first guess at the structure, which DFT may not use (6 atoms): 16 s on 4 vCPUs (Intel Xeon).", "r²SCAN single point, 17 runs (6 atoms): from 17 s (200 k-points, light settings) to 2.2 min (200 k-points, spin-polarised, light settings) on 4 vCPUs (Intel Xeon), summing to 13 min.", "r²SCAN single point, 4 runs (spin-polarised): from 22 s (12 atoms, 96 k-points, light settings) to 98 s (6 atoms, 480 k-points) on 16 vCPUs (Intel Xeon), summing to 3.6 min.", "r²SCAN relaxation, 2 runs (6 atoms, 225 k-points, 6 steps): 19 s and 54 s (spin-polarised) on 16 vCPUs.", "r²SCAN single point with band energies (6 atoms, 480 k-points, bands at 314 k-points, spin-polarised): 93 s on 16 vCPUs (Intel Xeon).", "Together these used 2.6 vCPU-hours."]}}